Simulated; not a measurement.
{"formula": "La2NiCu5", "space_group": "Cmcm", "property": "orbital make-up of the electronic states", "method": {"name": "r²SCAN, with Löwdin's projections of the states", "program": "our DFT code", "known_error": "In our tests on 61 crystals, our DFT code and VASP agreed within 0.05 eV on a centre and 1 point on a share nine times in ten, but another choice of orbitals often changes a share by 10 to 60% of itself, and typically moves a centre by 0.1 eV, or by 0.3 for an early metal's d and 0.7 for a metal's p."}, "notes": ["Our DFT code projects the states on free atoms' orbitals, made orthogonal by Löwdin's method, and our own script averages over energy, so counts and shares are approximate.", "A shell's centre is the mean energy of the middle 80% of its filled states, over all its element's atoms, and its marks are the means around their 10% and 90% points. Its count includes its share of the bonds, so a formally empty shell has one too.", "Energies are from the Fermi level, and states are counted down to −12 eV, or −17 for La 5d. A shell may have gaps between its marks, so its centre is a mean and needn't be a level. Weight in a distant band can pull a mark far out, and the centre too.", "Densities of states are of both spins, and are converged to about 5%, except beside narrow peaks and in dips. Those at the Fermi level are averaged over about 0.1 eV, so beside a steep edge they take in its tail.", "The rest of the states lies in shells that aren't named, such as most elements' outer s, or in no orbital, as between the atoms. Most metals' empty p shells aren't projected on, so their neighbours' counts and shares take in part of that weight.", "The d shell of La is wide enough to take in part of the neighbours' states, so its weight in the filled states and at the Fermi level can be too high.", "The f shell of La is empty in the free atom, so its count is mixed in from other states, and its weight in the filled states and at the Fermi level depends much on the projection."], "values": {"filled_shells": {"La 5d": {"electrons_per_atom": 2.5, "centre_eV": -2.48, "lower_mark_eV": -4.9, "upper_mark_eV": -0.3}, "La 4f": {"electrons_per_atom": 0.2, "centre_eV": -1.88, "lower_mark_eV": -4.0, "upper_mark_eV": -0.2}, "Ni 3d": {"electrons_per_atom": 8.9, "centre_eV": -1.47, "lower_mark_eV": -2.6, "upper_mark_eV": -0.9}, "Cu 3d": {"electrons_per_atom": 9.7, "centre_eV": -3.11, "lower_mark_eV": -4.1, "upper_mark_eV": -2.1}}, "states_at_the_fermi_level_per_eV_per_atom": 0.51, "mean_states_per_eV_per_atom_in_ranges_from_the_fermi_level": {"−1.5 to 0 eV": 0.94, "−0.3 to 0 eV": 0.5, "0 to 0.3 eV": 0.57, "0 to 1.5 eV": 0.68}, "shares_at_the_fermi_level_percent": {"La 5d": 41, "Ni 3d": 10, "Cu 3d": 10, "La 4f": 5, "the rest": 34}, "states_at_the_fermi_level_per_eV_per_atom_of_its_element": {"La 5d": 0.85, "La 4f": 0.095, "Ni 3d": 0.42, "Cu 3d": 0.08}}, "structure": {"cell": {"a": 4.152, "b": 15.409, "c": 8.907}, "sites": [["La", "4a", 0, 0, 0], ["La", "4c", 0, 0.1995, 0.25], ["Ni", "4c", 0, 0.5644, 0.25], ["Cu", "4c", 0, 0.4017, 0.25], ["Cu", "8f", 0, 0.1788, 0.6162], ["Cu", "8f", 0, 0.3446, 0.5153]], "relaxed_in": "r²SCAN", "starting_structure": "a calculated one from the Alexandria database"}, "ground_state": {"method": "r²SCAN", "program": "our DFT code", "energy_above_hull_meV_per_atom": 69, "magnetic_order": "none"}, "notes_on_the_results": {"notes": ["Within 1.5 eV of the Fermi level the density of states, per eV and atom and averaged over about 0.1 eV, is highest (2.47) at −1.35 eV. It stays above half of that from −1.58 to −1.12 eV, which reaches beyond those 1.5 eV. Within 1.5 eV of the Fermi level it is lowest (0.50) at −0.15 eV."]}, "run_times": {"this_property": ["Our DFT code, r²SCAN single point with density of states (16 atoms, 324 k-points, 2,048-point k-mesh for the density of states): 76 s on 16 vCPUs (AMD EPYC)."]}}